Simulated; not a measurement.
{"formula": "As", "space_group": "P-3m1", "property": "plasma frequency and Fermi velocity", "method": {"name": "r²SCAN+rVV10", "program": "The DFT code and BoltzTraP2 26.3.1", "known_error": "In our tests on 28 metals, its plasma frequencies missed the measured ones by 13% in the median and were mostly too high, most of all in the magnets Fe and FeSn, at 1.7 and 2.6 times the measured."}, "notes": ["BoltzTraP2 interpolated the bands from 394 irreducible k-points. The sums over the Fermi surface are at 300 K, without spin–orbit coupling. The plasma frequency is Drude's, unscreened. All electrons are taken to have one mean free path λ, which isn't calculated. Correlations that make electrons heavier are left out."], "structure": {"cell": {"a": 3.586, "c": 4.535}, "sites": [["As", "2d", "1/3", "2/3", 0.1506]], "relaxed_in": "r²SCAN+rVV10", "starting_structure": "a calculated one from the Alexandria database"}, "values": {"plasma_frequency_eV": 1.66, "rms_fermi_velocity_1e5_m_per_s": 4.96, "resistivity_times_mean_free_path_1e-16_ohm_m2": 91.3, "lowest_plasma_frequency_eV": 1.59, "highest_plasma_frequency_eV": 1.81, "resistivity_times_mean_free_path_along_best_axis_1e-16_ohm_m2": 82.3, "resistivity_times_mean_free_path_along_worst_axis_1e-16_ohm_m2": 96.5}, "ground_state": {"method": "r²SCAN+rVV10", "program": "dft", "energy_above_hull_meV_per_atom": 6, "magnetic_order": "none"}, "notes_on_the_results": {"notes": ["The plasma frequency is 1.59 eV in the ab plane and 1.81 along c, with a root mean square of 1.66. On their own k-mesh, these sums have 0.11 states per eV and atom at the Fermi level.", "The resistivity times λ is 96.5 × 10⁻¹⁶ Ω m² in the ab plane and 82.3 along c, with a harmonic mean of 91.3.", "The remaining notes are on the crystal's structure and ground state.", "The crystal lies 6 meV per atom above another structure of this formula, a measured one (COD 9013006) in space group Cmce."]}, "run_times": {"this_property": ["r²SCAN+rVV10 single point with band energies, 3 runs (2 atoms, 972 k-points): from 6 s (bands at 182 k-points) to 8 s (bands at 394 k-points) on 4 vCPUs (Intel Xeon), summing to 20 s.", "BoltzTraP2, band interpolation and Boltzmann transport, 2 runs (2 atoms, 2 bands): 4 s (182 irreducible k-points) and 4 s (394 irreducible k-points) on 4 vCPUs (AMD EPYC).", "Together these used 1.9 vCPU-minutes."]}}